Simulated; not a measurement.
{"formula": "Rb3Na2LiI6", "space_group": "C2/m", "property": "Bader charges", "method": {"name": "r²SCAN+rVV10, with Bader's analysis of the density", "program": "our DFT code", "known_error": "In our tests on over 100 crystals, our DFT code's and VASP's mean charges of an element differed by 0.01 e in the median, and by about 0.3 e at most, in perchlorates, where our DFT code's match a calculation with all the electrons."}, "notes": ["A Bader charge is not an oxidation state: in a salt it's usually smaller, and in an alloy it also counts how the atoms share the space.", "Our own script averages the atoms' charges, and gives any maximum of the density on a bond between two like atoms of a non-metal or metalloid to those atoms.", "The values leave out spin–orbit coupling.", "The remaining notes are on the crystal's structure and ground state.", "The gap of a halide in r²SCAN+rVV10 is typically 25 to 35% too narrow, by our tests.", "With spin–orbit coupling a gap in r²SCAN+rVV10 is usually too narrow, so it needn't be nearer the real one than the gap without."], "values": {"mean_charges_e": {"Rb": 0.81, "Na": 0.87, "Li": 0.92, "I": -0.85}, "mean_basin_volumes_Å3": {"Rb": 29.8, "Na": 10.5, "Li": 4.8, "I": 58.5}}, "structure": {"cell": {"a": 21.087, "b": 4.726, "c": 9.74, "beta": 105.74}, "sites": [["Rb", "2a", 0, 0, 0], ["Rb", "4i", 0.3309, 0, 0.6656], ["Na", "4i", 0.3357, 0, 0.1696], ["Li", "2c", 0, 0, 0.5], ["I", "4i", 0.153, 0, 0.5986], ["I", "4i", 0.1752, 0, 0.0634], ["I", "4i", 0.4944, 0, 0.2798]], "relaxed_in": "r²SCAN+rVV10", "starting_structure": "a calculated one from the Alexandria database"}, "ground_state": {"method": "r²SCAN+rVV10", "program": "our DFT code", "energy_above_hull_meV_per_atom": 37, "magnetic_order": "none"}, "run_times": {"this_property": ["Our DFT code, r²SCAN+rVV10 single point with Bader charges (12 atoms, 96 k-points): 20 s on 16 vCPUs (Intel Xeon)."]}}